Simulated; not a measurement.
{"formula": "RhZn13", "space_group": "C2/m", "property": "pair of antisites", "of": {"defect": "Rh and Zn on each other's sites", "charge": 0}, "method": {"name": "r²SCAN supercell, relaxed in a fixed cell", "program": "dft", "known_error": "It wasn't checked against measurement; in our tests larger cells changed it by up to 0.52 eV, and may change it by more where the two atoms aren't neighbours or leave their sites."}, "notes": ["An element's sites are numbered in the order in which the structure lists them."], "structure": {"cell": {"a": 10.762, "b": 7.434, "c": 5.082, "beta": 101.08}, "sites": [["Rh", "2a", 0, 0, 0], ["Zn", "2c", 0, 0, 0.5], ["Zn", "4i", 0.2229, 0, 0.8637], ["Zn", "4i", 0.388, 0, 0.5697], ["Zn", "8j", 0.0799, 0.3042, 0.8237], ["Zn", "8j", 0.1798, 0.1815, 0.3022]], "relaxed_in": "r²SCAN", "starting_structure": "a calculated one from the Materials Project"}, "values": {"energy_to_exchange_two_nearby_atoms_eV": null}, "ground_state": {"method": "r²SCAN", "program": "dft", "energy_above_hull_meV_per_atom": 0, "magnetic_order": "none"}, "notes_on_the_results": {"notes": ["Its energy isn't settled. One Zn lies 6.7 Å away, about as far as the supercell reaches, yet its bond to one Zn, which is 4.6 Å from the defect, goes from 2.90 to 3.19 Å. So the distortion may be that of the defect and its copies together, and a lone one's may differ. In a supercell of 84 atoms that repeats every 10.2 Å, the calculation gave 0.65 eV for the exchange of Rh–Zn3 (4.36 Å). A lone swap's energy in this crystal may be very different, so nothing here counts as a value. A learned potential (PET-OMat) gave DFT its first guess."]}, "run_times": {"this_property": ["The learned potential PET-OMat, relaxations of a supercell with an antisite pair (84 atoms, 7 defect positions): 38 s on 16 vCPUs (Intel Xeon).", "r²SCAN relaxation in a fixed cell, 7 runs (84 atoms, 16 k-points): from 63 s (4 steps) to 2.4 min (9 steps) on 16 vCPUs (AMD EPYC), summing to 12 min.", "r²SCAN single point, 16 runs: from 59 s (14 atoms, 810 k-points) to 10 min (84 atoms, 135 k-points) on 16 vCPUs (AMD EPYC), summing to 52 min.", "r²SCAN single point (14 atoms, 96 k-points): 15 s on 4 vCPUs (AMD EPYC).", "Together these used 17 vCPU-hours.", "Its runs, timed or not, include those on the perfect crystal."]}}